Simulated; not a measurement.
{"film": "amorphous In–Sn oxide (In:Sn = 5:1)", "defect": "one added H", "series": "Added H atoms in amorphous In–Sn oxide (In:Sn = 5:1), from site to site", "method": "Plane-wave PAW DFT in our DFT code, at the one k-point (¼, ¼, ¼) and at the film's own fixed lattice. r²SCAN found the structures, with the middle of a smooth cutoff at 330 eV in the searches and then at 540 eV. HSE06, DD-PBE0 and HISS are single points at those structures, at 510 eV. DD-PBE0 has 1/ε∞ = 0.242 of exact exchange, by the film's calculated ε∞, and HISS is a double range-separated hybrid. An even number of electrons was relaxed without spin, and then tested for a lower magnetic state in r²SCAN, but in the hybrids only at saddles with a narrow gap. \"HSE06, relaxed\" is no single point, but has each structure converged again in HSE06. At each charge DFT relaxed starting structures about the site, and for a full shell that stayed there a learned potential proposed more. The lowest form at the site was taken, which needn't be the lowest in the cell. Where hops were searched, it then settled, step by step, into any lower minimum that it reaches with its electrons kept, either over less than 0.2 eV or, if that minimum is no hop away, by a way no higher than its lowest hop. Values are for the settled form unless they say otherwise. H was searched throughout one sphere, of radius 3.5 Å about an O, so its forms lie at different places. At +1 it's a hydroxyl. At −1 it was searched as H⁻ on metal, and separately as a hydroxyl beside two electrons that metals trap within 4.2 Å of the H, and a level takes the lower of those in each method unless it says otherwise. That second search mostly began by drawing two metals together as the O between them made way, or by making room for a lone pair on any Sn, Sb or Ge. It had no learned potential, hops or settling, so how fast its form arises is unknown, and charge 0 wasn't started from it. A formation energy has the Fermi level at the conduction edge, counts O from ½O₂ and H from ½H₂ at rest, and has Kumagai and Oba's correction for a charge's images. A level (q/q′) is the Fermi level at which those charges tie. Levels are counted from the same method's conduction edge in the perfect cell, with its atoms at rest, so a negative one is in the gap and a positive one in the band. That edge is at Γ, from a 2×2×2 mesh. Electrons that spread over more than a quarter of the atoms are the band's, and give no value. Atoms' shares and charges, lengths and harmonic wavenumbers are r²SCAN's. A free energy adds the ideal gas and three modes for each atom that comes or goes, and no other change in the film's vibrations or edges. To see whether the glass itself had relaxed, each full shell's form was undone, with any missing O put back in the best of up to 25 holes. A form one hop away wasn't, and may include such a gain. It's the end of one of the lowest few hops, and others may end lower. A metal counts as bonded to O and to H within 2.65 and 2.45 Å for In and 2.6 and 2.35 Å for Sn. A bond to O is broken or made if it passes that by 0.15 Å on both sides. Coordinates are in Å from the O, the vacant site, the H or the middle of two H.", "film's_making": "The film is modelled by 6 cubic and periodic cells of 155 atoms, with no surface and no hydrogen of their own. They're fully oxidised (In at +3, Sn at +4), so no cation dopes them, and they have no carriers. A learned potential cooled each from a melt, at 30 K/ps from 1,900 to 700 K, at no pressure. Its cations began mixed at random, and cells so small can't show whether they would separate. 3 more of this film's cells were dropped for beginning to crystallise. r²SCAN relaxed the cells to zero pressure, though a cube keeps a shear stress, mostly of 1 to 2 GPa, and aged them: it put a vacancy (neutral, and +2) or a proton at each O, or a hydride beside each metal atom, relaxed, undid that and relaxed again, and kept forms that were over 0.04 eV lower with no O–O or metal–metal bond. A wider search can still find lower ones. A sputtered or ALD film isn't made so, and its structure may differ.", "known_errors": "A random sample of defects was repeated, across some tens of amorphous oxides of In or Sn with various other cations. At the same structures, 34 r²SCAN levels differed in VASP by 0.03 eV, and 70 formation energies by 0.05 (root mean squares; 2 and 4% of the gap). From each method's conduction edge, 136 levels lay on average 0.53 eV higher in r²SCAN than in the RPA with G₀W₀'s edge, and 0.38 higher in HSE06 (20 and 14% of G₀W₀'s gap). DD-PBE0's and HISS's differed from the RPA's by 2 and 4% of it (root mean squares), though their gaps are 19 and 23% wider. None of those was a one-electron level, or that of a hydroxyl's own search. At 16 sites in ten oxides with other cations than In, Ga and Zn, about 50% more starts were added to r²SCAN's search for a hydroxyl at −1. Fourteen kept their energy within 0.05 eV. One came out 0.09 eV higher, and one 0.74 lower, which lowers its level by about a third of r²SCAN's gap. The following tests are of the same methods in amorphous In–Ga–Zn oxides. At 34 sites r²SCAN's search was repeated with twice the effort and another seed. Of their 60 forms, 49 kept their energy within 0.05 eV. Seven came out lower, by up to 0.4 eV (about 30% of r²SCAN's gap), and four higher, by up to 0.75. Forms in five compositions were relaxed again in cells eight times as large, in r²SCAN at the lower cutoff and with no new search. Some bare vacancies then gave their electrons to the band, and fell by 0.4 to 1.5 eV (30% of r²SCAN's gap or more), so the small cell can hold forms that a film wouldn't. They were all three neutral ones whose filled level lay within 0.3 eV of the conduction edge, three of 13 from there to 0.7, and seven of nine at +1 within 0.6, but none of 13 deeper forms. With electrons kept at the defect, 39 levels moved by 0.05 eV (root mean square; 4% of that gap), and 81 formation energies by 0.06, but 20 others, in which more than five atoms move over 0.5 Å, by 0.18 (15%). Those tests were made before the hydroxyl was searched at −1. With about twice the starts its energy stayed within 0.05 eV at 17 of 24 sites, fell at six, by up to 0.3 eV (about 25% of r²SCAN's gap), and rose at one, by 0.4. A site then also starts from the whole cell's other minima, which lowered about one in eight, by a median of 0.3 eV and up to 1.2. Others may be missed by as much. In cells eight times as large, 20 forms with two electrons trapped beside one H were relaxed again too. Five of the nine whose filled level lay over r²SCAN's conduction edge or within 0.3 eV of it gave them to the band, but none of 11 deeper ones. With their electrons kept, their levels moved by 0.05 eV (root mean square; 3% of r²SCAN's gap). With the hydroxyl, 13 r²SCAN levels differed in VASP by 0.02 eV (2% of the gap), and 11 lay on average 0.57 eV over the RPA's, HSE06's 0.36 over, DD-PBE0's 0.04 under and HISS's 0.06 over (19, 12, 1 and 2% of G₀W₀'s gap). The correction for images puts its whole charge at the H, which by a model of two point charges lowers its level by about 0.02 eV.", "lab_check": "Nothing that this method gives for defects in this film has been checked against measurements. Against six measured amorphous oxides with Sn or Mg, HSE06's gaps were on average 31% too narrow, and HISS's and DD-PBE0's 12 and 15% off (root mean squares). What follows is of the same method in oxides of In, Ga and Zn alone. We found no measured thermodynamic level or formation energy of this defect in an amorphous film, so those and their trends with composition are unchecked. r²SCAN and HSE06 make H a shallow donor in crystalline ZnO, In₂O₃ and β-Ga₂O₃, as H or muonium is observed to be, while DD-PBE0 and HISS put its (+1/−1) level 0.3 eV under β-Ga₂O₃'s conduction edge. In dense amorphous InGaZnO₄ each method makes the lowest H⁺ stabler than the lowest H⁻ up to the conduction edge, in all eight cells, and in HSE06 no neutral atom was stable at any of 58 sites, as measured carriers and muons imply. A hydroxyl beside two trapped electrons, which was searched after that check, is stabler than the cell's lowest H⁺ at the edge in one of them in DD-PBE0 and HISS, and in none in r²SCAN or HSE06. With no bar set, H⁻'s filled level there (at the 50 or so sites where it stood out from the valence band) was on average 27% shallower in HSE06 than a measured state that grows with H but may be OH's, and 3 to 6% deeper in HISS and DD-PBE0. Five of hydrogen's harmonic wavenumbers in crystalline ZnO and In₂O₃ were 5.3% from measured ones in r²SCAN (root mean square, with the stretches' anharmonicity taken out), which just misses our bar of 5%. HSE06's gap of amorphous InGaZnO₄ is 21% under measured ones, and DD-PBE0's and HISS's are 8 to 9% over.", "cell": {"atoms": "In50 Sn10 O95", "side_Å": 12.67, "film's_density_g/cm³": 6.92}, "site": "cell 4, site 136, an O that was chosen at random, apart from its cell's others", "cell's_gap_eV": {"r²SCAN": 1.12, "HSE06": 2.09, "DD-PBE0": 2.71, "HISS": 3.06, "HSE06, relaxed": 2.17}, "calculated_static_permittivity_in_the_correction": 17.0, "charges": [{"charge": "+1", "starting_structures": "56, of which 13 went to another place or bonding", "hydrogen_is": "a hydroxyl", "hydrogen": [{"nearest_O_Å": 0.999, "next_O_Å": 1.64, "between_those_O_Å": 2.62, "nearest_O's_metals": "Sn at 2.08 Å (6 O), In at 2.18 Å (6 O), In at 2.64 Å (7 O)", "Bader_charge_e": 0.6}], "from_the_chosen_site_Å": 1.97, "film's_change": {"furthest_move": "O by 0.73 Å", "move_over_0.5_Å": "1 O", "bonds_broken": "1 In–O", "bonds_made": "1 In–O"}, "atoms_within_3.5_Å_xyz": "H 0.00 0.00 0.00; O 0.74 -0.06 0.67; O -0.88 0.25 -1.37; In 0.99 -0.25 -2.17; Sn 0.04 1.25 2.13; In 0.36 -2.00 1.60; O -1.27 -2.25 0.42; O 1.28 1.86 -1.39; O -1.03 2.41 0.82; Sn -0.80 2.33 -1.26; In -2.54 -0.98 -0.79; O -0.99 -0.49 2.69; O 2.67 -0.77 -1.14; In 2.90 1.33 0.06; O -3.08 0.44 0.80; O 1.62 2.47 1.50; O 0.71 -2.44 -2.31", "H's_wavenumbers_cm⁻¹": [3003, 1216, 1065], "formation_energy_eV": {"r²SCAN": -1.16, "HSE06": -1.13, "DD-PBE0": -0.85, "HISS": -0.83, "HSE06, relaxed": -1.07}, "of_which_the_images'_correction_in_r²SCAN_eV": 0.06, "to_add_for_a_free_energy_eV": {"for its H, against 0.05 bar of H₂": {"100 °C": 0.45}}}, {"charge": "0", "searched_without": "any start from the hydroxyl beside trapped electrons, which with one electron may be a form too, and the lowest", "starting_structures": "2, of which 2 gave electrons to the conduction band", "no_form": "r²SCAN found none here, and the hybrids weren't tried."}, {"charge": "−1", "searched_as": "H⁻ on metal", "starting_structures": "45, of which 5 went to another place or bonding and 20 gave electrons to the conduction band", "hydrogen_is": "H on metal", "hydrogen": [{"nearest_O_Å": 2.397, "its_metals": "Sn at 1.79 Å (5 O), In at 1.95 Å (5 O)", "Bader_charge_e": -0.45}], "from_the_chosen_site_Å": 5.02, "film's_change": {"furthest_move": "O by 2.26 Å", "move_over_0.5_Å": "6 O", "bonds_broken": "9 In–O", "bonds_made": "7 In–O"}, "atoms_within_3.5_Å_xyz": "H 0.00 0.00 0.00; Sn 0.25 1.58 -0.79; In 0.27 -0.59 1.84; O -1.82 -0.38 1.52; O 2.08 -1.19 0.62; O 1.56 0.65 -2.02; O -1.65 1.26 -1.63; O 1.53 2.31 0.71; O -1.08 2.67 0.47; In -1.75 -2.30 -0.61; O -0.36 -2.67 1.28; In -2.79 1.17 0.14; In 2.10 -1.42 -1.73; O 0.65 -2.78 -1.26; O -0.12 1.18 3.11", "H's_wavenumbers_cm⁻¹": [1728, 810, 791], "highest_filled_Kohn–Sham_level_with_over_8%_on_H,_where_near_or_over_the_valence_edge_eV": {"HISS": -2.87}, "formation_energy_eV": {"r²SCAN": 1.06, "HSE06": 1.1, "DD-PBE0": 0.81, "HISS": 0.83, "HSE06, relaxed": 1.04}, "of_which_the_images'_correction_in_r²SCAN_eV": 0.06}, {"charge": "−1", "searched_as": "a hydroxyl beside two trapped electrons", "starting_structures": "113, of which 5 went to another place or bonding, 88 gave electrons to the conduction band and 6 trapped their charge elsewhere in the film. The structure given was relaxed from a minimum of another search in this cell", "hydrogen_is": "a hydroxyl", "hydrogen": [{"nearest_O_Å": 0.969, "next_O_Å": 2.35, "between_those_O_Å": 2.83, "nearest_O's_metals": "Sn at 2.10 Å (6 O), In at 2.44 Å (6 O), Sn at 2.50 Å (5 O)", "Bader_charge_e": 0.57}], "trapped_electrons": {"of_the_highest_filled_level": "Sn with 5 O has 21% (and gains 0.75 e), In with 5 O has 7% (and gains 0.20 e)", "closest_of_those_metals": "Sn–In at 3.07 Å, against 3.34 in the perfect film"}, "from_the_chosen_site_Å": 2.51, "film's_change": {"furthest_move": "O by 2.27 Å", "move_over_0.5_Å": "4 O and 1 In", "bonds_broken": "6 In–O", "bonds_made": "5 In–O"}, "atoms_within_3.5_Å_xyz": "H 0.00 0.00 0.00; O -0.32 0.72 -0.57; O 2.35 -0.12 -0.08; Sn 1.53 1.70 -0.82; O 0.62 0.50 2.33; O -2.11 -0.43 1.65; In -2.14 1.48 0.87; In -1.75 -2.14 0.30; O 0.10 -2.64 -0.90; Sn -1.88 -0.36 -2.19; O 1.00 2.90 0.73; In 2.18 -2.25 -0.55; In 2.57 -0.10 2.05; O -3.12 0.97 -0.95; In -0.76 -0.82 3.21", "H's_wavenumbers_cm⁻¹": [3689, 977, 522], "trapped_electrons'_Kohn–Sham_level_eV": {"r²SCAN": 0.14, "HSE06": -0.24, "DD-PBE0": -0.81, "HISS": -0.63}, "formation_energy_eV": {"r²SCAN": 0.49, "HSE06": 0.46, "DD-PBE0": 0.18, "HISS": 0.36}, "of_which_the_images'_correction_in_r²SCAN_eV": 0.03, "relaxed_at_+1,_in_r²SCAN_at_the_lower_cutoff": {"over_the_form_given_at_+1_eV": 0.56, "film's_furthest_atom_from_its_first_place_Å": 1.89}}], "level_(+1/−1)_from_the_conduction_edge_eV": {"r²SCAN": 0.82, "HSE06": 0.79, "DD-PBE0": 0.52, "HISS": 0.59}, "that_level_with_each_form_at_−1_eV": {"searched as H⁻ on metal": {"r²SCAN": 1.11, "HSE06": 1.12, "DD-PBE0": 0.83, "HISS": 0.83, "HSE06, relaxed": 1.05}, "searched as a hydroxyl beside two trapped electrons": {"r²SCAN": 0.82, "HSE06": 0.79, "DD-PBE0": 0.52, "HISS": 0.59}}, "stable_charge_at_the_conduction_edge,_before_any_hop": {"r²SCAN": "+1", "HSE06": "+1", "DD-PBE0": "+1", "HISS": "+1"}, "those_methods_agree_on_it": true, "repeats": [{"method": "r²SCAN in VASP 6.6.1, with its usual PAW potentials (In_d, Sn_d, O and H), at 600 eV and at the same k-point and structures. Where a filled level lies within 0.5 eV of the conduction edge, the lower of a singlet and a triplet is taken. A charged cell's PBEsol start warns of BRMIX, as it begins from neutral atoms. The gases, the alignment, the gap and the edge are VASP's own, the last two from a run at Γ alone.", "cell's_gap_eV": 1.09, "formation_energy_by_charge,_with_the_first_form_at_−1_eV": {"+1": -1.1, "−1": 0.98}, "level_(+1/−1)_with_the_first_form_at_−1,_from_the_conduction_edge_eV": 1.04}], "notes": ["In the first form at −1, it settled outside the places or the bonding that were searched, and the values are for where it went.", "In the first form at −1, the film doesn't go back once the defect is undone, but in r²SCAN stays 0.30 eV over where it began.", "In the second form at −1, in r²SCAN and HSE06, the highest filled level lies over the conduction edge or within 0.3 eV of it, so in a larger cell the band may take its electrons.", "In the second form at −1, relaxing in HSE06 led to another structure, with a move of 1.1 Å, so that has no value.", "In the second form at −1, the film doesn't go back once the defect is undone, but in r²SCAN stays 0.30 eV over where it began."], "note_on_the_runs": "A run of rough relaxations has up to four, with the time of all and the steps of the longest.", "run_times": ["rough r²SCAN relaxations of a search, in our DFT code, 67 runs (155 to 156 atoms): 73 to 1,582 s each on 4 vCPUs (AMD EPYC, AMD EPYC 9755, Intel Xeon).", "relaxations with a learned potential, and not DFT, 2 runs (156 atoms): 6 to 8 s each on one shared H100.", "r²SCAN relaxation and single point, in our DFT code, 7 runs (155 to 156 atoms): 172 to 287 s each on 8 vCPUs (AMD EPYC, AMD EPYC 9755, Intel Xeon).", "single points in HSE06, DD-PBE0, HISS, with the search for lower states, in our DFT code, 4 runs (155 to 156 atoms): 35 to 43 s each on one H100.", "HSE06 relaxation and single point, in our DFT code, 4 runs (155 to 156 atoms): 23 to 31 s each on one H100.", "r²SCAN force constants by finite differences, in our DFT code, 3 runs (156 atoms): 187 to 377 s each on 8 vCPUs (AMD EPYC, AMD EPYC 9755).", "the molecule H₂ in each method, in our DFT code (2 atoms): 97 s on 8 vCPUs (AMD EPYC).", "single points in r²SCAN, HSE06, DD-PBE0, HISS, with the search for lower states, in our DFT code (155 atoms): 104 s on one H100.", "single points in HSE06, with the search for lower states, in our DFT code (155 atoms): 36 s on one H100."]}